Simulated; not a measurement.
{"formula": "CoO2", "space_group": "Pbcn", "property": "optical response and colour of a metal", "method": {"name": "r²SCAN+U (U = 2.3 eV on Co)", "program": "dft", "known_error": "In our tests on 21 metals, its reflectance near 633 nm missed the measured one by 4 percentage points in the median, but by 19 to 28 in copper, TiN and AuAl₂, and in an earlier test by 38 in VN."}, "notes": ["The spectrum is that of independent particles, without local fields or spin–orbit coupling. The free electrons' damping isn't calculated, but taken as 0.1 eV. The transitions between bands are smeared by 0.1 eV, and their lifetimes, which would smooth peaks and dips, are left out.", "A reflectance is a flat surface's at normal incidence, and the colour is that of its mirror reflection in daylight. They and ε are means over polarisations. The film is free-standing and has that mean ε, and the sunlight is AM1.5G. The sphere is far smaller than the wavelength, and a value for a range is a mean over photon energy. The dip is the lowest clear local minimum from 390 to 750 nm, and its place is only rough.", "These are the figures of the magnetic order that is given, and can change much with that order. The plasma energy and colour can be far off if the moments are false.", "The remaining notes are on the crystal's structure and ground state.", "r²SCAN+U can choose the wrong magnetic order, or give one to a crystal that really has none."], "caution": "Some of these results are doubtful; see the notes after them.", "values": {"unscreened_plasma_energy_of_free_electrons_eV": null, "polarisation_of_plasmon_and_onset": "none, as they are those of the mean ε", "lowest_plasmon_eV": null, "interband_onset_eV": null, "reflectance_percent": {"450 nm": 31, "550 nm": 29, "633 nm": 35, "650 nm": 36}, "permittivity_at_633_nm": {"ε1": 5.0, "ε2": 4.6}, "dip_in_reflectance": {"wavelength_nm": 570, "reflectance_percent": 28}, "interband_ε2": {"0.5 eV": 8.8, "0.75 eV": 9.6, "1 eV": 14, "1.25 eV": 18, "1.5 eV": 12, "2 eV": 4.3, "3 eV": 6.9, "5 eV": 9.9}, "colour_CIELAB": {"L*": 62, "a*": 3, "b*": -1, "C*": 3}, "sunlight_absorbed_by_an_opaque_piece_percent": 64, "daylight_through_a_10_nm_film_percent": 54, "width_of_hyperbolic_range_eV": 0.0, "absorption_of_a_small_sphere_in_water_um2_per_um3": {"400 to 700 nm": 12, "700 to 1350 nm": 5.5}, "mean_interband_ε2_from_800_to_2500_nm": 13}, "structure": {"cell": {"a": 3.988, "b": 5.282, "c": 4.797}, "sites": [["Co", "4c", 0, 0.1386, 0.25], ["O", "8d", 0.2492, 0.1105, 0.5767]], "relaxed_in": "r²SCAN+U (U = 2.3 eV on Co)", "starting_structure": "a calculated one from the Open Quantum Materials Database"}, "ground_state": {"method": "r²SCAN+U", "program": "dft", "energy_above_hull_meV_per_atom": 140, "magnetic_order": "ferromagnetic"}, "notes_on_the_results": {"notes": ["In this method it is a semimetal, whose few free carriers depend on how the Fermi level is smeared. Their plasma energy comes out about 0.9 eV (0.8 along a, 0.7 along b and 1.2 along c), which is too rough to count as a value, and the plasmon gets none either.", "Up to 8 eV, the mean ε₂ of the transitions between bands has local peaks of 19 at 1.2 eV and 11 at 4.4 eV. It is already over 1 at 0.3 eV, the lowest energy that is looked at, so no onset is given.", "At 633 nm, by axis, ε is −3.3 + 6.4i along a, 8.2 + 4.0i along b and 10 + 3.5i along c. Depending on the polarisation, it reflects 49% along a, 26% along b and 29% along c, a contrast of 23 points.", "Between 0.5 and 5 eV, a small sphere of it in water absorbs with its most prominent peak at 2.01 eV, where its cross-section for each volume is 16 μm² per μm³ and ε is −1.9 + 5.1i for the polarisation that absorbs most. By 5 eV that cross-section has risen further, to 45. The sphere's plasmon needs ε₁ near −3.5 and a small ε₂.", "From 1.40 eV to 2.07 eV, ε₁ is negative for one polarisation and positive for another, and that is the widest of several such stretches. But to count as hyperbolic it has to be larger in size than ε₂ in both, and no such range is 0.05 eV wide. Within that stretch it comes nearest at 1.92 eV, where ε is −4.1 + 7.8i along a, 7.6 + 4.1i along b and 9.9 + 3.5i along c.", "The remaining notes are on the crystal's structure and ground state.", "Another structure of this formula, one from our own calculations in space group Pnnm, lies 11 meV per atom below the crystal.", "The crystal comes out as a metal with its U, which suits insulators: a U favours moments, and an order of charges or orbitals that would open a gap can be missed."]}, "run_times": {"this_property": ["r²SCAN+U single point with independent-particle optics (12 atoms, 896 k-points, 448-point k-mesh for the optics, 117 bands, k·p interpolation between the k-points, spin-polarised): 64 s on 16 vCPUs (Intel Xeon)."]}}